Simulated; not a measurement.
{"formula": "C18H20O8P2Pb", "space_group": "C2", "property": "refractive index and optical absorption", "method": {"name": "r²SCAN+rVV10 by independent particles, moved to HSE06's gap, without excitons, local fields, phonons or spin–orbit coupling", "program": "dft", "known_error": "In our tests on 54 crystals with direct gaps over 1.2 eV, it missed the refractive index measured below the gap by 3% on average, while Abbe numbers were about a quarter too high, and absorption near the edge was often only half the measured."}, "notes": ["Local fields would lower the index and the absorption most for light polarised perpendicular to its chains. If p, d or f levels of Pb form a band edge, spin–orbit coupling mixes them, which can brighten a weak or forbidden transition, though not one that parity forbids, and can shrink the spread between polarisations.", "Coordinates of k are in the reciprocal axes of the conventional cell.", "The remaining notes are on the crystal's structure and ground state.", "The gap in r²SCAN+rVV10 is typically 20 to 30% too narrow, by our tests."], "values": {"refractive_index_at_long_wavelengths": 1.75, "electronic_permittivity": 3.07, "refractive_index_at_589_nm": 1.79, "refractive_index_at_589_nm_by_polarisation": {"along b": 1.72, "at 21° from c": 1.78, "at 31° from a": 1.85}, "birefringence_at_long_wavelengths": 0.114, "birefringence_at_589_nm": 0.129, "abbe_number": 30, "onset_of_direct_absorption_at_1_per_μm_eV": 5.17, "onset_above_band_gap_eV": 0.02, "onset_of_direct_absorption_at_10_per_μm_eV": 5.21, "direct_absorption_at_589_nm_per_μm": 0, "efficiency_of_an_ideal_solar_cell_0.5_μm_thick_by_direct_absorption_percent": 0.0}, "structure": {"cell": {"a": 22.373, "b": 8.445, "c": 5.094, "beta": 99.48}, "sites": [["Pb", "2a", 0, 0.0107, 0], ["H", "4c", 0.0296, 0.6281, 0.3354], ["H", "4c", 0.055, 0.4945, 0.7915], ["H", "4c", 0.0841, 0.1065, 0.5621], ["H", "4c", 0.1053, 0.6154, 0.2972], ["H", "4c", 0.1308, 0.4837, 0.7545], ["H", "4c", 0.1527, 0.3311, 0.1583], ["H", "4c", 0.1788, 0.6815, 0.0515], ["H", "4c", 0.1798, 0.9749, 0.3634], ["H", "4c", 0.2089, 0.4839, 0.5423], ["H", "4c", 0.2094, 0.1824, 0.8635], ["C", "4c", 0.0727, 0.3282, 0.5088], ["C", "4c", 0.0756, 0.6244, 0.4471], ["C", "4c", 0.0848, 0.4864, 0.6414], ["C", "4c", 0.1717, 0.826, 0.6988], ["C", "4c", 0.2034, 0.745, 0.918], ["C", "4c", 0.204, 0.9115, 0.5335], ["C", "4c", 0.2018, 0.3313, 0.1986], ["C", "4c", 0.2331, 0.4153, 0.4134], ["C", "4c", 0.2337, 0.2463, 0.0324], ["P", "4c", 0.0904, 0.8119, 0.6152], ["O", "4c", 0.0468, 0.3102, 0.2803], ["O", "4c", 0.0622, 0.8104, 0.8672], ["O", "4c", 0.0692, 0.9472, 0.4236], ["O", "4c", 0.0931, 0.2089, 0.667]], "relaxed_in": "r²SCAN+rVV10", "starting_structure": "a measured one from the Crystallography Open Database"}, "ground_state": {"method": "r²SCAN+rVV10", "program": "dft", "energy_above_hull_meV_per_atom": 160, "magnetic_order": "none"}, "notes_on_the_results": {"notes": ["Every transition is moved up by 0.75 eV, which makes the least direct gap 5.17 eV, as in HSE06. The band gap in HSE06 is 5.15 eV, and without phonons nothing is absorbed between the two.", "The transition across r²SCAN+rVV10's least direct gap, at a point near k = (0.42, 0, 0.46), is weak: its Kane energy 2|p|²/m is 0.89 eV, as a mean over polarisations. The first transition at that point whose mean Kane energy is 1 eV or more lies 0.08 eV higher. But absorption is strong just above that gap, so the transition across the least direct gap doesn't describe the edge.", "Some polarisation reaches 1 per μm at 5.17 eV, and at 5.29 eV all of them do, a spread of 0.12 eV. The first polarisation lies along c and the last nearly perpendicular to the bc plane, 86° apart.", "Up to 12 eV, the mean ε₂, smoothed by 0.1 eV, has peaks of 5.6 at 6.1 eV, 2.1 at 7.3 eV, 1.9 at 7.9 eV and 1.5 at 8.4 eV.", "The onsets share the error of HSE06's gap. In our tests on crystals other than halides to which it gave 4 to 6 eV, HSE06 missed 14 measured band gaps by 0.4 eV on average, nearly always too narrow, and 28 edges of absorption by as much, either way."]}, "run_times": {"this_property": ["HSE06 single point with band energies (49 atoms, 12 k-points, bands at 7 k-points): 58 s on 16 vCPUs (AMD EPYC).", "r²SCAN+rVV10 single point with independent-particle optics, 2 runs (49 atoms, 40 k-points): 37 s (1 k-point for the optics, 74 empty bands) and 5.0 min (117 empty bands, k·p interpolation between the k-points) on 16 vCPUs (AMD EPYC).", "Together these used 1.8 vCPU-hours."]}}